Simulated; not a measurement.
{"formula": "Sc5CuGa4", "space_group": "P4/mmm", "property": "plasma frequency and Fermi velocity", "method": {"name": "r²SCAN", "program": "The DFT code and BoltzTraP2 26.3.1", "known_error": "In our tests on 28 metals, its plasma frequencies missed the measured ones by 13% in the median and were mostly too high, most of all in the magnets Fe and FeSn, at 1.7 and 2.6 times the measured."}, "notes": ["BoltzTraP2 interpolated the bands from 1848 irreducible k-points. The sums over the Fermi surface are at 300 K, without spin–orbit coupling. The plasma frequency is Drude's, unscreened. All electrons are taken to have one mean free path λ, which isn't calculated. Correlations that make electrons heavier are left out."], "values": {"plasma_frequency_eV": 3.03, "rms_fermi_velocity_1e5_m_per_s": 3.2, "resistivity_times_mean_free_path_1e-16_ohm_m2": 21.3, "lowest_plasma_frequency_eV": 2.29, "highest_plasma_frequency_eV": 3.34, "resistivity_times_mean_free_path_along_best_axis_1e-16_ohm_m2": 19.6, "resistivity_times_mean_free_path_along_worst_axis_1e-16_ohm_m2": 25.8}, "structure": {"cell": {"a": 3.221, "c": 17.657}, "sites": [["Sc", "1a", 0, 0, 0], ["Sc", "2g", 0, 0, 0.2057], ["Sc", "2g", 0, 0, 0.4088], ["Cu", "1d", 0.5, 0.5, 0.5], ["Ga", "2h", 0.5, 0.5, 0.1029], ["Ga", "2h", 0.5, 0.5, 0.3086]], "relaxed_in": "r²SCAN", "starting_structure": "a calculated one from the Alexandria database"}, "ground_state": {"method": "r²SCAN", "program": "dft", "energy_above_hull_meV_per_atom": 59, "magnetic_order": "none"}, "notes_on_the_results": {"notes": ["The plasma frequency is 3.34 eV in the ab plane and 2.29 along c, with a root mean square of 3.03. On their own k-mesh, these sums have 0.63 states per eV and atom at the Fermi level.", "The resistivity times λ is 19.6 × 10⁻¹⁶ Ω m² in the ab plane and 25.8 along c, with a harmonic mean of 21.3."]}, "run_times": {"this_property": ["r²SCAN single point with band energies (10 atoms, 288 k-points, bands at 56 k-points): 21 s on 4 vCPUs (AMD EPYC).", "r²SCAN single point with band energies, 8 runs (10 atoms, 288 k-points): from 10 s (bands at 132 k-points) to 47 s (bands at 1,848 k-points) on 16 vCPUs, summing to 3.0 min.", "BoltzTraP2, band interpolation and Boltzmann transport, 5 runs (10 atoms, 9 bands): from 4 s (56 irreducible k-points) to 32 s (1,848 irreducible k-points) on 4 vCPUs (AMD EPYC), summing to 60 s.", "Together these used 53 vCPU-minutes."]}}